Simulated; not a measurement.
{"formula": "Ra2GdNpO6", "space_group": "Fm-3m", "property": "effective masses", "method": {"name": "r²SCAN without spin–orbit coupling or phonons, as the bare bands' conductivity masses, averaged over each edge's carriers at 300 K", "program": "The DFT code and BoltzTraP2 26.3.1"}, "notes": ["The distance to the next band is the least at one k-point, among the states within 0.1 eV of the edge.", "The masses are averaged over magnetic domains.", "The moments are held in their order, which a real crystal may have lost at 300 K. Another order, even of nearly the same energy, can halve or double a heavy mass.", "In reality an actinide's 5f bands are much changed by spin–orbit coupling and by correlation, which are left out, so the figures for any edge that is made of them are only a rough guide.", "The remaining notes are on the crystal's structure and ground state.", "Nearly all the compounds of Ra from which the hull is built are copies of like elements' compounds, so a missing competing phase is likelier than usual.", "A partly filled 5f shell has several states in r²SCAN, and a calculation can end in one that is up to 0.1 eV per atom above the lowest, with another gap and another ranking of the magnetic orders.", "The ground state's moments on neptunium are the spins alone, without the orbital moments that spin–orbit coupling brings. The real moments on neptunium, and their order, may be quite different, or they may vanish.", "r²SCAN puts the filled 5f levels of neptunium too high and the empty ones too low, so the real gap may be much wider than r²SCAN's, as it was by 1.5 to 2 eV in our tests of three dioxides.", "r²SCAN can choose the wrong magnetic order, or give one to a crystal that really has none."], "caution": "Some of these results are doubtful; see the notes after them.", "values": {"electron_mass_mₑ": 26, "electron_density_of_states_mass_mₑ": 24, "effective_density_of_conduction_states_at_300_K_per_cm3": 2.9e+21, "distance_to_the_next_conduction_band_of_its_spin_eV": 0.0, "hole_mass_mₑ": 6.5, "hole_density_of_states_mass_mₑ": 5.8, "effective_density_of_valence_states_at_300_K_per_cm3": 3.5e+20, "distance_to_the_next_valence_band_of_its_spin_eV": 0.61}, "structure": {"cell": {"a": 8.847}, "sites": [["Ra", "8c", 0.25, 0.25, 0.25], ["Gd", "4a", 0, 0, 0], ["Np", "4b", 0.5, 0.5, 0.5], ["O", "24e", 0.2578, 0, 0]], "relaxed_in": "r²SCAN", "starting_structure": "a guess, made by putting other elements into another crystal's structure, with its cell estimated from like compounds, by learned potentials and a fit to DFT's volumes"}, "ground_state": {"method": "r²SCAN", "program": "dft", "energy_above_hull_meV_per_atom": 0, "magnetic_order": "antiferromagnetic"}, "notes_on_the_results": {"notes": ["Two bands of one spin meet at the conduction bottom, to within 5 meV.", "The gap of these bands, 1.08 eV, is well under HSE06's, 3.07, so their edges may be other states than the real ones, or have other shapes.", "The magnetic cell is twice as large as the crystal's primitive cell. That folds the bands, so the next band can be the same one, brought from another wavevector.", "The remaining notes are on the crystal's structure and ground state.", "In its magnetic order, a distortion strains the crystal by up to 0.3% and shifts atoms by up to 0.01 Å, which is averaged out in the structure that is given."], "on_the_method": {"known_error": "We have no test on magnets or on bands as narrow as its electrons' and holes', whose masses depend strongly on the functional, and whose real carriers often hop as small polarons."}}, "run_times": {"this_property": ["r²SCAN single point with band energies, 6 runs (20 atoms, 32 k-points, spin-polarised): from 32 s (bands at 28 k-points) to 5.5 min (bands at 320 k-points) on 16 vCPUs, summing to 13 min.", "BoltzTraP2, band interpolation and Boltzmann transport (20 atoms, 14 bands, 61 irreducible k-points): 6 s on 4 vCPUs (AMD EPYC).", "Together these used 3.4 vCPU-hours."]}}